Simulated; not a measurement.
{"series": "The cleavage of C11b crystals on (1 0 3)", "what_changes": "the crystal", "about": "These values are gathered from the members' own records, and the series may have further members that aren't given here. A pair of members is compared in the methods that have both. The methods disagree on it if two put it in opposite orders, each by more than any stated margin, and it's otherwise too close to tell if one is within that margin. Signs are counted likewise. A percentage is null where the mean size is within the margin. Agreement between methods doesn't show that they're right.", "quantities": [{"quantity": "the lowest relaxed work of separation, in J/m²", "methods_and_checks": ["The work of separation is the energy to part the crystal at a cut, per unit area, and so is the sum of the two new faces' energies. The rigid one moves the two sides apart with no atom relaxed, and the traction is its slope with the opening. r²SCAN relaxed a member in VASP 6.6.1 (a patched build), and any other functional is a single point on its structures, strained to its own lattice but for HSE06 and r²SCAN+rVV10. The main method missed its check against published measurements, most of them taken from abstracts or at second hand: Griffith's toughness was off by 64% (1.3 MPa√m) at the median of 12 measured planes of metallic crystals, and too low in 9, as plastic flow adds to the real one, and the order was right in 60% of the pairs whose measurements differ by over 30%. The plane of lowest toughness was one that is seen to cleave most readily in 36 of 47 crystals."], "members": [{"member": "MoSi2", "note": "From either of two starts, a single point for PBEsol's value kept under half the moments of the state that it repeats, so it may be another magnetic state's. From either of two starts, a single point for RPBE's value kept under half the moments of the state that it repeats, so it may be another magnetic state's. r²SCAN gave the host's atoms at the faces moments of up to 0.26 μB, though the crystal isn't a magnet. It tends to overstate metals' magnetism.", "r2SCAN": 4.84, "PBEsol": 5.11, "RPBE": 4.2, "r2SCAN+rVV10": 5.4}, {"member": "WSi2", "r2SCAN": 5.16, "PBEsol": 5.35, "RPBE": 4.44, "r2SCAN+rVV10": 5.73}], "agreement": {"margin": 0.03, "all methods": {"on_each_member's_sign": {"agree": 2, "disagree": 0}, "on_each_pair's_order": {"agree": 1, "disagree": 0}}, "PBEsol against r2SCAN": {"on_each_member's_sign": {"agree": 2, "disagree": 0}, "on_each_pair's_order": {"agree": 1, "disagree": 0}, "mean_difference": 0.23, "mean_absolute_difference_as_percent_of_the_mean_size": 4.6, "mean_absolute_difference_in_changes_between_members_as_percent_of_their_mean_size": 25.0}, "RPBE against r2SCAN": {"on_each_member's_sign": {"agree": 2, "disagree": 0}, "on_each_pair's_order": {"agree": 1, "disagree": 0}, "mean_difference": -0.68, "mean_absolute_difference_as_percent_of_the_mean_size": 13.6, "mean_absolute_difference_in_changes_between_members_as_percent_of_their_mean_size": 25.0}, "r2SCAN+rVV10 against r2SCAN": {"on_each_member's_sign": {"agree": 2, "disagree": 0}, "on_each_pair's_order": {"agree": 1, "disagree": 0}, "mean_difference": 0.565, "mean_absolute_difference_as_percent_of_the_mean_size": 11.3, "mean_absolute_difference_in_changes_between_members_as_percent_of_their_mean_size": 3.1}}}, {"quantity": "the rigid work of separation, in J/m²", "methods_and_checks": ["The work of separation is the energy to part the crystal at a cut, per unit area, and so is the sum of the two new faces' energies. The rigid one moves the two sides apart with no atom relaxed, and the traction is its slope with the opening. r²SCAN relaxed a member in VASP 6.6.1 (a patched build), and any other functional is a single point on its structures, strained to its own lattice but for HSE06 and r²SCAN+rVV10. The main method missed its check against published measurements, most of them taken from abstracts or at second hand: Griffith's toughness was off by 64% (1.3 MPa√m) at the median of 12 measured planes of metallic crystals, and too low in 9, as plastic flow adds to the real one, and the order was right in 60% of the pairs whose measurements differ by over 30%. The plane of lowest toughness was one that is seen to cleave most readily in 36 of 47 crystals."], "members": [{"member": "MoSi2", "note": "From either of two starts, a single point for PBEsol's value kept under half the moments of the state that it repeats, so it may be another magnetic state's. From either of two starts, a single point for RPBE's value kept under half the moments of the state that it repeats, so it may be another magnetic state's. r²SCAN gave the host's atoms at the faces moments of up to 0.26 μB, though the crystal isn't a magnet. It tends to overstate metals' magnetism.", "r2SCAN": 5.08, "PBEsol": 5.33, "RPBE": 4.41, "r2SCAN+rVV10": 5.64}, {"member": "WSi2", "r2SCAN": 5.49, "PBEsol": 5.66, "RPBE": 4.76, "r2SCAN+rVV10": 6.07}], "agreement": {"margin": 0.03, "all methods": {"on_each_member's_sign": {"agree": 2, "disagree": 0}, "on_each_pair's_order": {"agree": 1, "disagree": 0}}, "PBEsol against r2SCAN": {"on_each_member's_sign": {"agree": 2, "disagree": 0}, "on_each_pair's_order": {"agree": 1, "disagree": 0}, "mean_difference": 0.21, "mean_absolute_difference_as_percent_of_the_mean_size": 4.0, "mean_absolute_difference_in_changes_between_members_as_percent_of_their_mean_size": 19.5}, "RPBE against r2SCAN": {"on_each_member's_sign": {"agree": 2, "disagree": 0}, "on_each_pair's_order": {"agree": 1, "disagree": 0}, "mean_difference": -0.7, "mean_absolute_difference_as_percent_of_the_mean_size": 13.2, "mean_absolute_difference_in_changes_between_members_as_percent_of_their_mean_size": 14.6}, "r2SCAN+rVV10 against r2SCAN": {"on_each_member's_sign": {"agree": 2, "disagree": 0}, "on_each_pair's_order": {"agree": 1, "disagree": 0}, "mean_difference": 0.57, "mean_absolute_difference_as_percent_of_the_mean_size": 10.8, "mean_absolute_difference_in_changes_between_members_as_percent_of_their_mean_size": 4.9}}}, {"quantity": "the peak of the rigid traction, in GPa", "methods_and_checks": ["The work of separation is the energy to part the crystal at a cut, per unit area, and so is the sum of the two new faces' energies. The rigid one moves the two sides apart with no atom relaxed, and the traction is its slope with the opening. r²SCAN relaxed a member in VASP 6.6.1 (a patched build), and any other functional is a single point on its structures, strained to its own lattice but for HSE06 and r²SCAN+rVV10. The main method missed its check against published measurements, most of them taken from abstracts or at second hand: Griffith's toughness was off by 64% (1.3 MPa√m) at the median of 12 measured planes of metallic crystals, and too low in 9, as plastic flow adds to the real one, and the order was right in 60% of the pairs whose measurements differ by over 30%. The plane of lowest toughness was one that is seen to cleave most readily in 36 of 47 crystals."], "members": [{"member": "MoSi2", "note": "From either of two starts, a single point for PBEsol's value kept under half the moments of the state that it repeats, so it may be another magnetic state's. From either of two starts, a single point for RPBE's value kept under half the moments of the state that it repeats, so it may be another magnetic state's. r²SCAN gave the host's atoms at the faces moments of up to 0.26 μB, though the crystal isn't a magnet. It tends to overstate metals' magnetism.", "r2SCAN": 44.0, "PBEsol": 44.2, "RPBE": 39.3, "r2SCAN+rVV10": 45.1}, {"member": "WSi2", "r2SCAN": 47.4, "PBEsol": 46.4, "RPBE": 41.7, "r2SCAN+rVV10": 48.5}], "agreement": {"margin": 0.3, "all methods": {"on_each_member's_sign": {"agree": 2, "disagree": 0}, "on_each_pair's_order": {"agree": 1, "disagree": 0}}, "PBEsol against r2SCAN": {"on_each_member's_sign": {"agree": 2, "disagree": 0}, "on_each_pair's_order": {"agree": 1, "disagree": 0}, "mean_difference": -0.4, "mean_absolute_difference_as_percent_of_the_mean_size": 1.3, "mean_absolute_difference_in_changes_between_members_as_percent_of_their_mean_size": 35.3}, "RPBE against r2SCAN": {"on_each_member's_sign": {"agree": 2, "disagree": 0}, "on_each_pair's_order": {"agree": 1, "disagree": 0}, "mean_difference": -5.2, "mean_absolute_difference_as_percent_of_the_mean_size": 11.4, "mean_absolute_difference_in_changes_between_members_as_percent_of_their_mean_size": 29.4}, "r2SCAN+rVV10 against r2SCAN": {"on_each_member's_sign": {"agree": 2, "disagree": 0}, "on_each_pair's_order": {"agree": 1, "disagree": 0}, "mean_difference": 1.1, "mean_absolute_difference_as_percent_of_the_mean_size": 2.4, "mean_absolute_difference_in_changes_between_members_as_percent_of_their_mean_size": 0.0}}}, {"quantity": "Griffith's toughness at its least, in MPa√m", "methods_and_checks": ["The work of separation is the energy to part the crystal at a cut, per unit area, and so is the sum of the two new faces' energies. The rigid one moves the two sides apart with no atom relaxed, and the traction is its slope with the opening. r²SCAN relaxed a member in VASP 6.6.1 (a patched build), and any other functional is a single point on its structures, strained to its own lattice but for HSE06 and r²SCAN+rVV10. The main method missed its check against published measurements, most of them taken from abstracts or at second hand: Griffith's toughness was off by 64% (1.3 MPa√m) at the median of 12 measured planes of metallic crystals, and too low in 9, as plastic flow adds to the real one, and the order was right in 60% of the pairs whose measurements differ by over 30%. The plane of lowest toughness was one that is seen to cleave most readily in 36 of 47 crystals."], "members": [{"member": "MoSi2", "note": "From either of two starts, a single point for PBEsol's value kept under half the moments of the state that it repeats, so it may be another magnetic state's. From either of two starts, a single point for RPBE's value kept under half the moments of the state that it repeats, so it may be another magnetic state's. r²SCAN gave the host's atoms at the faces moments of up to 0.26 μB, though the crystal isn't a magnet. It tends to overstate metals' magnetism.", "r2SCAN": 1.52}, {"member": "WSi2", "r2SCAN": 1.63}]}]}